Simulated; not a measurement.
{"formula": "CsDyZnTe3", "space_group": "Cmcm", "property": "relaxed structure and ground state", "method": {"name": "revPBE+D3", "program": "our DFT code", "in_general": "The crystal is relaxed with density functional theory in our DFT code, a plane-wave PAW code, using revPBE+D3, with spin. That is revPBE, a GGA functional, with the D3(BJ) correction for dispersion forces. DFT starts from a learned potential's guess (PET-MAD or PET-OMat) where that lies near the starting structure, and from the starting structure too where the guess goes far. A few collinear magnetic orders are tried wherever a moment survives, and the relaxation keeps the starting symmetry unless such an order lowers it. All this is at 0 K, for perfectly ordered crystals, without zero-point energy, spin–orbit coupling or a Hubbard U.", "caveats": ["Holding 4f in the core can leave false steps in formation energy against La and Lu, which keep it in the valence. We haven't measured them in revPBE+D3. A frozen 4f shell overstates the lanthanides' contraction. In our r²SCAN tests against measured cells, insulators' volumes were typically 2% too large with Pr or Nd and 1 to 2% too small with Dy to Tm, against 0.5% too large with Y, La or Lu.", "Spin–orbit coupling, which is left out, may narrow this gap. In our tests on 257 tellurides, pooled over methods from PBE and r²SCAN to hybrids and G₀W₀, it took 0.2 eV off the gap in the median, and up to 0.6.", "Our PAW files hold the 4f electrons of Dy in the core, as those of a trivalent ion, so its 4f moments and levels are left out unless a method treats that shell by name."]}, "notes": ["Dy is calculated as trivalent, with its 4f electrons held in the core, so their moment and levels are left out. Its PAW file is pslibrary's, regenerated by Quantum ESPRESSO 7.5's atomic code with an added f projector that was set by agreement with VASP.", "Holding 4f in the core can leave false steps in formation energy against La and Lu, which keep it in the valence. We haven't measured them in revPBE+D3. A frozen 4f shell overstates the lanthanides' contraction. In our r²SCAN tests against measured cells, insulators' volumes were typically 2% too large with Pr or Nd and 1 to 2% too small with Dy to Tm, against 0.5% too large with Y, La or Lu."], "structure": {"cell": {"a": 4.327, "b": 16.706, "c": 11.494}, "sites": [["Cs", "4c", 0, 0.2544, 0.25], ["Dy", "4a", 0, 0, 0], ["Zn", "4c", 0, 0.5395, 0.25], ["Te", "4c", 0, 0.9392, 0.25], ["Te", "8f", 0, 0.3756, 0.5549]], "relaxed_in": "revPBE+D3", "starting_structure": "a measured one from the Crystallography Open Database", "before_relaxation": {"space_group": "Cmcm", "cell": {"a": 4.384, "b": 16.709, "c": 11.619}, "sites": [["Cs", "4c", 0, 0.2558, 0.25], ["Dy", "4a", 0, 0, 0], ["Zn", "4c", 0, 0.5395, 0.25], ["Te", "4c", 0, 0.9411, 0.25], ["Te", "8f", 0, 0.3773, 0.5566]]}}, "values": {"volume_Å3_per_atom": 34.62, "density_g_per_cm3": 5.94, "formation_energy_eV_per_atom": -1.04, "band_gap_eV": 1.35, "least_direct_gap_eV": 1.35, "magnetic_order_without_4f_moments": "none"}, "measured": ["Measured at 153 K: a = 4.384 Å, b = 16.709 Å and c = 11.619 Å (Yao et al., Inorganic Chemistry, 2004; COD 4312033). The relaxed volume is 2.4% smaller. In the measured cell, the relaxed fractional coordinates put every atom within 0.04 Å of its measured place."], "notes_on_the_results": {"notes": ["Relaxed CsDyZnTe₃: space group Cmcm, 12 atoms in the primitive cell, 34.62 Å³ per atom, 5.94 g/cm³", "Neighbours: Cs has 8 Te (2 at 3.77, 4 at 3.80 and 2 at 4.05 Å). Dy has 6 Te (2 at 3.05 and 4 at 3.07 Å) [DyTe₆ octahedron]. Zn has 4 Te (2 at 2.65 and 2 at 2.74 Å) [ZnTe₄ tetrahedron, angles 105 to 115°]. Te1 has 2 Zn at 2.74 Å (105° apart), 2 Dy at 3.05 Å and 2 Cs at 3.77 Å. Te2 has 1 Zn at 2.65 Å, 2 Dy at 3.07 Å and 3 Cs (2 at 3.80 and 1 at 4.05 Å). The shortest Dy–Zn distance is 3.66 Å.", "Formation energy: −1.040 eV per atom, from bcc Cs (space group Im-3m), hcp Dy (space group P6_3/mmc), hcp Zn (space group P6_3/mmc) and trigonal Te (space group P3_121).", "Magnetism: no moments survive from a start with parallel spins. Dy's 4f moment is left out, since its 4f electrons are held in the core.", "Band gap (revPBE+D3): 1.35 eV, direct, at Γ. Spin–orbit coupling, which is left out, may narrow this gap. In our tests on 257 tellurides, pooled over methods from PBE and r²SCAN to hybrids and G₀W₀, it took 0.2 eV off the gap in the median, and up to 0.6."]}, "run_times": {"this_calculation": ["Our DFT code, revPBE+D3 single point, 2 runs (12 atoms): 35 s (120 k-points) and 53 s (24 k-points, spin-polarised) on 4 vCPUs (Intel Xeon).", "Our DFT code, revPBE+D3 relaxation (12 atoms, 24 k-points, 9 steps): 2.6 min on 4 vCPUs (Intel Xeon).", "Our DFT code, revPBE+D3 single point with band energies, 2 runs (12 atoms, 24 k-points): 21 s (bands at 8 k-points) and 43 s (bands at 49 k-points) on 4 vCPUs (Intel Xeon).", "s-dftd3, D3 dispersion energies at several volumes (12 atoms): 1 s on 4 vCPUs (AMD EPYC).", "Together these used 21 vCPU-minutes."]}}